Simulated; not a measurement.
{"material": "amorphous La₂O₃", "defect": "N in place of O", "method": "These results are calculated by density functional theory, in the hybrid HSE06 unless a key names another functional. The film is modelled by 6 periodic cells, with no surface, which were chosen from 9 for a low energy and a wide gap. First the learned potential PET-MAD-S 1.6 quenched them from the melt at about 400 K/ps, with springs to keep hot anions from pairing. r²SCAN then aged each by keeping whichever of over 100 local disturbances lowered it, and r²SCAN+rVV10 relaxed it to zero stress. Plain r²SCAN then relaxed its atoms once more. Each site is a random O atom of a cell. The film only relaxes about the defect, and isn't melted or annealed with it, so an impurity that was there during growth may be bonded otherwise. Our plane-wave PAW DFT code relaxed each charge at fixed volume and spin, first in r²SCAN (500 eV) from distorted starts and from the neighbouring charges' structures, and then in HSE06 (450 eV) from the best of those, at Γ. Spin–orbit coupling and zero-point motion are left out. Charged cells have Kumagai and Oba's correction, and vertical levels that of Gake et al., both in our own code, with the film's dielectric constants from perturbation theory in r²SCAN, at Γ in one to three of its cells.", "known_error": "In our tests, mostly on vacancies, H and main-group guests in oxides and nitrides, a site's thermodynamic level in HSE06 moved by 0.05 eV in VASP at the same structures (root mean square), by 0.2 in a cell four times as large, and by 0.2 with 60% more starts, which moved a mean of six sites by 0.1. Most hardly moved, and a few by 1 eV or more. Those starts moved HSE06's vertical levels by 0.4 eV, and formation energies in both HSE06 and r²SCAN by 0.2, apart from two sites in Si₃N₄. Where we compared them, HSE06's gaps of such cells lay from about 1.5 eV under measured ones (SiO₂ and AlN) to about 1 over (Nb₂O₅), so whether a level near an edge is in a real film's gap isn't settled.", "check_against_measurements": "In HSE06, eleven vertical levels in amorphous oxides were 0.9 eV from measured absorption, photoemission and detrapping energies (root mean square), which misses our bar of 0.6, though an absorption also has the attraction that these leave out. The error in a change was 1.2 eV, against 2.1 for predicting none. HSE06's thermodynamic levels in two silicate glasses failed against redox potentials in melts: under 80% of pairs were in order, and changes were worse than predicting none. A melt compensates each charge and these cells don't, and the errors follow the defect's charge, by about 1 eV for each unit.", "definitions": "A level is the Fermi level at which two relaxed charges are equal in energy, whatever barrier lies between them. A vertical level keeps the atoms of its first charge, and has no attraction between electron and hole. Each method's edges are its own highest filled and lowest empty levels of the same cell with nothing added. They can be tail states, and they and the film's own traps can lie on the miscoordinated atoms that a fast quench leaves. U is the level at which a charge gains an electron less that at which it loses one. It is given only at sites where every carrier is on or beside the defect, so its mean needn't be the difference of the mean levels. A carrier counts as spread if under about half of it lies in a sphere of 15 atoms' volume. So small a cell can't hold a shallow, hydrogen-like state. A state with no unpaired electron is spin-restricted. Each method has its own state of each charge, which is the lowest that it found, except that one with a spread carrier has to be 0.7 eV lower to count, and one with a carrier trapped elsewhere 0.5 eV. Charges that weren't tried can be lower, as the film itself can trap further carriers. A bond is any contact within 0.45 Å of the covalent radii's sum that no third atom bridges at over 80°. Formation energies have the Fermi level at the method's own valence edge, and exchange atoms with N₂ molecules and O₂ molecules. They leave out what the glass itself gained, where undoing the defect shows a gain. An atom's spin or share is that in its Voronoi cell.", "charges_tried": ["+1", "0", "−1"], "site": "3 of 6", "place_angstrom": [0.34, 4.13, 4.52], "bonds_of_the_O_that_was_there_in_r2scan": "La at 2.40, La at 2.47, La at 2.47, La at 2.83, La at 2.87 Å", "the_host_cells_atoms_by_number_of_bonds_in_r2scan": {"La": {"5": 4, "6": 26, "7": 11, "8": 1}, "O": {"3": 3, "4": 49, "5": 10, "6": 1}}, "structure_before_relaxing_made_from_the_r2scan_host": {"lattice_angstrom": [[12.016, 0.162, -0.108], [0.164, 12.496, -0.089], [-0.107, -0.09, 12.37]], "positions_angstrom": {"La1": [8.09, 1.04, 2.44], "La2": [10.42, 8.41, 5.29], "La3": [-0.1, 2.39, 2.33], "La4": [3.98, 11.62, 10.92], "La5": [6.99, 3.82, 8.95], "La6": [6.84, 1.63, 11.67], "La7": [10.46, 0.33, 5.22], "La8": [6.87, 6.96, 11.58], "La9": [8.24, 8.17, 2.29], "La10": [6.95, 2.65, 5.37], "La11": [9.88, 7.03, 9.17], "La12": [1.73, 8.96, 7.64], "La13": [0.61, 5.46, 6.5], "La14": [4.09, 5.59, 7.23], "La15": [5.44, 10.59, 2.0], "La16": [4.31, 4.54, 11.42], "La17": [10.5, 10.83, 1.85], "La18": [5.06, 8.24, 4.88], "La19": [2.74, 5.06, 3.24], "La20": [1.53, 2.1, 5.25], "La21": [10.28, 0.56, 11.14], "La22": [1.36, 2.12, 11.33], "La23": [0.82, 9.83, 11.17], "La24": [10.09, 4.97, 3.71], "La25": [1.81, 8.53, 3.94], "La26": [10.39, 3.1, 8.25], "La27": [7.29, 0.26, 8.06], "La28": [10.23, 10.38, 8.37], "La29": [7.69, 10.49, 11.68], "La30": [0.91, -0.04, 8.38], "La31": [6.61, 9.13, 8.41], "La32": [4.17, 1.62, 1.96], "La33": [3.94, 2.12, 8.11], "La34": [3.46, 7.8, 0.71], "La35": [1.84, 11.6, 1.88], "La36": [6.62, 4.45, 1.97], "La37": [7.77, 6.21, 6.21], "La38": [7.89, 10.69, 4.97], "La39": [4.38, 11.75, 5.57], "La40": [9.56, 4.2, 12.11], "La41": [11.58, 7.22, 1.03], "La42": [1.01, 6.06, 10.17], "O43": [9.82, 9.05, 0.65], "O44": [1.26, 7.61, 11.94], "O45": [11.86, 8.51, 9.18], "O46": [8.92, 2.59, 10.29], "O47": [5.72, 7.41, 7.06], "O48": [6.34, 10.86, 6.94], "O49": [0.58, 9.56, 2.28], "O50": [10.22, 6.06, 5.81], "O51": [6.15, 2.35, 3.12], "O52": [3.91, 8.79, 2.81], "O53": [0.32, 0.38, 3.64], "O54": [2.62, 3.73, 6.58], "O55": [11.26, 2.4, 12.38], "O56": [11.62, 11.53, 9.78], "O57": [3.37, 6.47, 4.98], "O58": [8.02, 0.51, 4.67], "O59": [4.53, 4.22, 9.1], "O60": [2.13, 6.62, 8.14], "O61": [2.72, 0.95, 9.76], "O62": [5.93, 1.59, 9.54], "O63": [8.09, 8.43, 10.17], "O64": [5.25, 2.86, 0.33], "O65": [6.81, 4.64, 11.18], "O66": [5.87, 10.48, 10.16], "O67": [5.72, 10.38, 4.26], "O68": [11.59, 5.16, 8.44], "O69": [8.32, 2.35, 7.31], "O70": [7.88, 10.73, 2.4], "O71": [11.08, 4.86, 1.6], "O72": [11.8, 1.82, 9.55], "O73": [8.12, 6.11, 1.14], "O74": [1.67, 6.81, 2.33], "O75": [3.26, 9.58, 5.79], "O76": [7.74, 4.77, 4.2], "O77": [6.17, 4.46, 6.73], "O78": [0.59, 7.74, 5.82], "O79": [8.89, 12.37, 12.69], "O80": [10.71, 6.13, 11.22], "O81": [5.46, 1.21, 6.56], "O82": [3.86, 12.18, 3.16], "O83": [8.54, 5.4, 8.36], "O84": [1.99, 4.29, 11.29], "O85": [2.57, 0.61, 6.73], "O86": [9.27, 11.73, 6.82], "O87": [14.35, 10.63, 9.37], "O88": [2.57, 0.74, 0.43], "O89": [5.75, -0.14, 0.42], "O90": [3.02, 10.16, 12.54], "O91": [4.43, 5.47, 1.65], "O92": [7.6, 8.12, 4.58], "O93": [12.02, 11.83, 0.25], "O94": [8.65, 11.66, 9.81], "O95": [4.6, 6.82, 11.29], "O96": [10.21, 10.54, 4.2], "O97": [9.96, 2.22, 3.42], "O98": [6.44, 8.77, 0.72], "O99": [10.35, 7.37, 3.17], "O100": [0.09, 10.6, 7.09], "O101": [2.34, 2.74, 2.95], "O102": [8.15, 2.97, 0.99], "O103": [11.69, 1.76, 6.62], "O104": [8.92, 8.48, 7.31], "N105": [0.34, 4.13, 4.52]}}, "gap_in_hse06_ev": 4.67, "gap_in_r2scan_ev": 3.67, "levels": [{"charges": "+1/0", "above_valence_edge_in_hse06_ev": 2.26, "below_conduction_edge_in_hse06_ev": 2.41, "above_valence_edge_in_r2scan_ev": 1.54}, {"charges": "0/−1", "above_valence_edge_in_hse06_ev": 2.07, "below_conduction_edge_in_hse06_ev": 2.59, "above_valence_edge_in_r2scan_ev": 1.38}, {"charges": "+1/−1", "above_valence_edge_in_hse06_ev": 2.17, "below_conduction_edge_in_hse06_ev": 2.5, "above_valence_edge_in_r2scan_ev": 1.46}], "vertical_levels": [{"from_charge": "0", "to_charge": "+1", "above_valence_edge_in_hse06_ev": 0.24, "below_conduction_edge_in_hse06_ev": 4.43}, {"from_charge": "0", "to_charge": "−1", "above_valence_edge_in_hse06_ev": 3.03, "below_conduction_edge_in_hse06_ev": 1.63}, {"from_charge": "−1", "to_charge": "0", "above_valence_edge_in_hse06_ev": 1.13, "below_conduction_edge_in_hse06_ev": 3.54}], "u_by_charge_in_hse06_ev": {"0": -0.18}, "states_in_hse06": [{"charge": "+1", "unpaired_electrons": 0, "carriers": "on or beside the defect", "lowest_of_the_charges_tried_at_fermi_levels": "below 2.17 eV", "formation_energy_in_hse06_ev": 3.13, "formation_energy_in_r2scan_ev": 3.82, "correction_included_in_hse06_ev": 0.03, "bonds_of_the_added_N": "O at 1.50, La at 2.46, La at 2.58, La at 2.96 Å", "new_bonds_between_anions": ["O71–N105 at 1.50 Å"], "other_minima": [{"uncorrected_energy_over_this_in_hse06_ev": 0.18, "unpaired_electrons": 0}, {"uncorrected_energy_over_this_in_hse06_ev": 0.9, "unpaired_electrons": 2}], "unpaired_electrons_tried_in_either_method": [0, 2], "starts": {"HSE06": 3, "r²SCAN": 22}, "largest_force_ev_per_angstrom": 0.035, "relaxed_positions_of_atoms_that_moved_over_0.15_angstrom": {"La1": [7.96, 0.86, 2.43], "La3": [-0.1, 1.97, 2.3], "La4": [4.14, 11.55, 10.73], "La7": [10.63, 0.07, 5.29], "La17": [10.53, 11.01, 1.85], "La19": [2.61, 5.06, 3.16], "La22": [1.28, 2.27, 11.42], "La23": [0.91, 9.98, 11.17], "La24": [10.08, 5.13, 3.6], "La32": [4.15, 1.74, 2.15], "La40": [9.4, 4.19, 11.99], "La41": [11.65, 7.56, 0.94], "O44": [1.31, 7.76, 11.87], "O53": [0.75, 0.34, 3.9], "O54": [2.45, 3.84, 6.84], "O55": [11.15, 2.64, 12.38], "O57": [3.24, 6.5, 4.9], "O61": [2.72, 0.99, 9.96], "O66": [5.92, 10.37, 10.04], "O71": [12.19, 4.52, 2.55], "O73": [8.24, 6.08, 1.24], "O74": [1.67, 6.97, 2.21], "O76": [7.84, 4.65, 4.22], "O79": [8.79, 12.38, 12.55], "O82": [3.99, 12.18, 3.09], "O85": [2.62, 0.59, 6.87], "O88": [1.98, 1.42, 1.14], "O89": [5.76, -0.25, 0.24], "O90": [3.03, 10.41, 12.47], "O93": [12.07, 12.05, 0.33], "O97": [10.16, 0.84, 2.96], "O100": [0.08, 10.75, 7.07], "O101": [3.15, 2.91, 3.76], "O102": [8.25, 2.98, 1.1], "N105": [0.24, 3.9, 4.09]}}, {"charge": "0", "unpaired_electrons": 1, "carriers": "on or beside the defect", "formation_energy_in_hse06_ev": 5.39, "formation_energy_in_r2scan_ev": 5.36, "bonds_of_the_added_N": "La at 2.46, La at 2.57, La at 2.75, La at 2.76, La at 2.85 Å", "atoms_with_most_spin": [{"atom": "N105", "spin": 0.87}], "unpaired_electrons_tried_in_either_method": [1], "starts": {"HSE06": 1, "r²SCAN": 23}, "largest_force_ev_per_angstrom": 0.042, "relaxed_positions_of_atoms_that_moved_over_0.15_angstrom": {"La1": [7.98, 0.84, 2.39], "La3": [-0.19, 2.21, 2.26], "La4": [4.1, 11.49, 10.75], "La7": [10.62, 0.11, 5.22], "La20": [1.61, 2.18, 5.37], "La22": [1.28, 2.24, 11.37], "La24": [10.07, 5.13, 3.64], "La31": [6.72, 9.09, 8.32], "La32": [4.14, 1.77, 2.18], "La35": [1.86, 11.75, 1.95], "O49": [0.64, 9.88, 2.55], "O53": [0.73, 0.59, 3.87], "O54": [2.48, 3.85, 6.9], "O61": [2.72, 0.96, 9.94], "O66": [5.88, 10.33, 10.05], "O79": [8.76, 12.35, 12.5], "O88": [1.91, 1.58, 1.18], "O89": [5.73, -0.28, 0.22], "O90": [3.0, 10.37, 12.52], "O94": [8.65, 11.56, 9.69], "O97": [10.19, 0.88, 2.86], "O101": [3.27, 2.95, 3.86], "N105": [0.37, 4.0, 4.28]}}, {"charge": "−1", "unpaired_electrons": 0, "lowest_of_the_charges_tried_at_fermi_levels": "above 2.17 eV", "formation_energy_in_hse06_ev": 7.46, "formation_energy_in_r2scan_ev": 6.74, "correction_included_in_hse06_ev": 0.07, "bonds_of_the_added_N": "La at 2.45, La at 2.45, La at 2.49, La at 2.66, La at 2.88 Å", "unpaired_electrons_tried_in_either_method": [0], "starts": {"HSE06": 1, "r²SCAN": 11}, "largest_force_ev_per_angstrom": 0.007, "relaxed_positions_of_atoms_that_moved_over_0.15_angstrom": {"La1": [7.98, 0.85, 2.41], "La3": [-0.17, 2.26, 2.31], "La4": [4.13, 11.51, 10.74], "La7": [10.61, 0.12, 5.24], "La19": [2.64, 5.07, 3.36], "La20": [1.6, 2.19, 5.4], "La22": [1.29, 2.25, 11.4], "La24": [10.23, 5.13, 3.69], "La31": [6.73, 9.07, 8.3], "La32": [4.14, 1.8, 2.21], "La34": [3.42, 7.65, 0.78], "La35": [1.86, 11.77, 1.97], "O49": [0.64, 9.9, 2.54], "O53": [0.71, 0.58, 3.87], "O54": [2.54, 3.78, 6.98], "O61": [2.73, 0.96, 9.99], "O66": [5.9, 10.33, 10.04], "O76": [7.87, 4.64, 4.23], "O79": [8.8, 12.34, 12.53], "O85": [2.64, 0.56, 6.92], "O88": [1.9, 1.62, 1.23], "O89": [5.77, -0.3, 0.2], "O90": [3.0, 10.45, 12.52], "O97": [10.19, 0.94, 2.88], "O101": [3.27, 2.95, 3.88], "O103": [11.62, 1.66, 6.72]}}]}